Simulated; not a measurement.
{"formula": "SrY2S4", "space_group": "Pnma", "property": "point defect", "of": {"defect": "interstitial H"}, "method": {"name": "r²SCAN supercell at one k-point, searched from several starting structures in PBEsol, corrected for its size, and set against HSE06's band edges", "program": "VASP 6.6.1, with our DFT code for the band edges and the permittivity, and pydefect 0.10.1 for the correction", "known_error": "Hydrogen's levels were 0.07 eV from measured ones on average in eight semiconductors; formation energies were 0.5 eV off for Schottky and Frenkel pairs, nearly all in halides, and a like calculation of neutral oxygen vacancies was 0.8 eV off."}, "notes": ["Charges from +1 to −1 were calculated, in a supercell of 84 atoms whose images lie 12.0 Å apart. There, at one mean-value k-point, away from Γ, VASP relaxed eleven defect structures with PBEsol, and then, with r²SCAN, the best at each charge that the defect held. A relaxation stops, often at its first step in the second functional, once it is predicted to gain under 4 meV more in the first or 8 meV in the second, and that gain is counted. One that runs out of steps may have up to 50 meV left. The size correction (after Kumagai and Oba) uses a static permittivity of 14.5 to 17.0 by axis.", "Only its likeliest places were calculated, so a lower one may have been missed. Only the nearest neighbours are listed, so longer bonds may be left out. HSE06 often makes so wide a gap too narrow, by a few tenths of an eV or, in the widest, by over 2 eV, so levels may lie further from one edge or both than is given, and one just inside the true gap may be missed. The edges' error also passes into the formation energies of charged states, and of those with a shallow or localised carrier.", "The remaining notes are on the crystal's structure and ground state.", "The gap in r²SCAN is typically 20 to 30% too narrow, by our tests."], "caution": "Some of these results are doubtful; see the notes after them.", "values": {"host_band_gap_eV": 2.76, "stable_charges": [1, -1], "transition_levels": [{"charges": "+1/-1", "above_valence_band_eV": 1.87, "below_conduction_band_eV": 0.89}], "formation_energy_with_fermi_level_at_valence_band_top_eV": {"+1": -0.02, "-1": 3.72}, "formation_energy_with_fermi_level_in_mid_gap_eV": 1.36, "growth_for_these_energies": {"favours_the_defect": "most", "chemical_potentials_from_elements_at_0_K_eV": {"H": -0.71}, "in_equilibrium_with": ["H₂ gas at 1000 K and 1 bar"]}}, "structure": {"cell": {"a": 12.039, "b": 3.992, "c": 14.347}, "sites": [["Sr", "4c", 0.2419, 0.25, 0.162], ["Y", "4c", 0.0666, 0.25, 0.3894], ["Y", "4c", 0.0817, 0.25, 0.8994], ["S", "4c", 0.0866, 0.25, 0.578], ["S", "4c", 0.2933, 0.25, 0.8257], ["S", "4c", 0.3707, 0.25, 0.5275], ["S", "4c", 0.4763, 0.25, 0.2842]], "relaxed_in": "r²SCAN", "starting_structure": "a calculated one from the Materials Project"}, "ground_state": {"method": "r²SCAN", "program": "our DFT code", "energy_above_hull_meV_per_atom": 0, "magnetic_order": "none"}, "notes_on_the_results": {"notes": ["Aligned by the mean electrostatic potential, HSE06's valence-band top lies 0.38 eV below r²SCAN's, and its conduction-band bottom 0.14 eV above r²SCAN's, whose gap is 2.24 eV with the supercell's settings. Unless it is said below, a deep level stays put while those edges move, so its depth changes by that edge's shift.", "The level (+1/−1) takes more than one electron at once (negative U), and there the charge 0 lies 0.65 eV higher with its electron self-trapped (and its self-interaction taken out).", "At a charge of +1, it has 1 S at 1.34 Å. At a charge of −1, it has 2 Y at 2.17 Å and 1 S at 2.60 Å.", "These further numbers aren't settled. The distortion that traps the electron costs 0.51 eV, so that its light would peak at 2.01 eV.", "With the Fermi level at the valence-band top, the formation energy is 2.50 eV at a charge of 0. By these runs that charge is never stable.", "H₂ is taken as no richer than at 1000 K and 1 bar, and all else is at 0 K. Steam and hydrogen's other gaseous compounds are counted only as solids at 0 K, so in a crystal that hydrogen reduces easily the true formation energy is higher. With the Fermi level less than 0.02 eV above the valence-band top its energy is below zero, so it would form until it had pushed the Fermi level back."]}, "run_times": {"this_property": ["Our DFT code, r²SCAN single point (28 atoms, 12 k-points): 19 s on 4 vCPUs (AMD EPYC).", "Our DFT code, HSE06 single point (28 atoms, 12 k-points): 1.8 min on 32 vCPUs (AMD EPYC).", "Our DFT code, r²SCAN single point with band energies (28 atoms, 32 k-points, bands at 4 k-points): 11 s on 16 vCPUs (AMD EPYC).", "Our DFT code, r²SCAN DFPT Γ-point phonons, permittivity and Born charges with their ground state (28 atoms, 24 k-points, further k-points of its own for the field's response): 2.8 min on 16 vCPUs (AMD EPYC).", "pydefect, finite-size charge corrections, 14 runs: 2 to 4 s each on 4 vCPUs (AMD EPYC), summing to 40 s.", "Its runs, timed or not, include those on the perfect crystal, and any on an element, but not those behind its hull of competing phases."]}}